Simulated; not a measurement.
{"formula": "InAlAs2", "space_group": "I-42d", "property": "point defect", "of": {"defect": "As on In's site"}, "method": {"name": "r²SCAN+rVV10 supercell at one k-point, searched from several starting structures in PBEsol, corrected for its size, and set against HSE06's band edges", "program": "VASP 6.6.1, with our DFT code for the band edges and the permittivity, and pydefect 0.10.1 for the correction", "known_error": "This sort of defect wasn't checked systematically, but donors' levels deeper than 0.1 eV were 0.4 eV from measured ones on average, and anion vacancies' 0.6 eV; formation energies were 0.5 eV off for Schottky and Frenkel pairs, nearly all in halides, and a like calculation of neutral oxygen vacancies was 0.8 eV off."}, "notes": ["Charges from +2 to −4 were calculated, in a supercell of 48 atoms whose images lie 11.0 Å apart. There, at one mean-value k-point, away from Γ, VASP relaxed 27 defect structures with PBEsol, and then, with r²SCAN+rVV10, the best at each charge that the defect held. A relaxation stops, often at its first step in the second functional, once it is predicted to gain under 4 meV more in the first or 8 meV in the second, and that gain is counted. One that runs out of steps may have up to 50 meV left. The size correction (after Kumagai and Oba) uses a static permittivity of 12.2 to 12.3 by axis.", "Only the nearest neighbours are listed, so longer bonds may be left out.", "The remaining notes are on the crystal's structure and ground state.", "The gap in r²SCAN+rVV10 is typically 20 to 30% too narrow, by our tests."], "caution": "Some of these results are doubtful; see the notes after them.", "structure": {"cell": {"a": 5.871, "c": 11.689}, "sites": [["In", "4a", 0, 0, 0], ["Al", "4b", 0, 0, 0.5], ["As", "8d", 0.2761, 0.25, 0.125]], "relaxed_in": "r²SCAN+rVV10", "starting_structure": "a calculated one from the Alexandria database"}, "values": {"host_band_gap_eV": 1.64, "stable_charges": [2, 1, 0], "transition_levels": [{"charges": "+2/+1", "above_valence_band_eV": 0.28, "below_conduction_band_eV": 1.36}, {"charges": "+1/0", "above_valence_band_eV": 0.72, "below_conduction_band_eV": 0.92}], "formation_energy_with_fermi_level_at_valence_band_top_eV": {"+2": 0.36, "+1": 0.64, "0": 1.36, "-1": 3.21, "-2": 5.17}, "formation_energy_with_fermi_level_in_mid_gap_eV": 1.36, "growth_for_these_energies": {"favours_the_defect": "most", "chemical_potentials_from_elements_at_0_K_eV": {"As": 0.0, "In": -0.72}, "in_equilibrium_with": ["elemental As", "solid AlAs from the Materials Project"]}, "opposite_growth": {"chemical_potentials_from_elements_at_0_K_eV": {"As": -0.72, "In": 0.0}, "in_equilibrium_with": ["elemental In", "solid AlAs from the Materials Project"], "adds_to_formation_energy_eV": 1.44}, "unpaired_electrons": {"+2": 0, "+1": 1, "0": 0}, "capture_of_a_carrier": {"charge_before": 1, "captures": "electron", "zero_phonon_line_eV": 0.92, "relaxation_energy_eV": 0.18, "mean_phonon_energy_meV": 29, "huang_rhys_factor": 6.4, "classical_barrier_to_nonradiative_capture_eV": 0.73, "emission_peak_if_radiative_eV": 0.73, "emission_width_at_300_K_eV": 0.24}}, "ground_state": {"method": "r²SCAN+rVV10", "program": "our DFT code", "energy_above_hull_meV_per_atom": 0, "magnetic_order": "none"}, "notes_on_the_results": {"notes": ["Aligned by the mean electrostatic potential, HSE06's valence-band top lies 0.19 eV below r²SCAN+rVV10's, and its conduction-band bottom 0.11 eV above r²SCAN+rVV10's, whose gap is 1.34 eV with the supercell's settings. Unless it is said below, a deep level stays put while those edges move, so its depth changes by that edge's shift.", "No negative state was found to be stable in the gap (though the crossing (0/−1) lies only 0.21 eV inside the conduction band).", "At a charge of +2, it has 4 As at 2.50 Å, where In had 4 As at 2.63 Å. At a charge of +1, with one unpaired electron and 79% of the atoms' spin on five As, it has 4 As at 2.56 Å, where In had 4 As at 2.63 Å. At a charge of 0, it has 4 As at 2.60 to 2.65 Å, where In had 4 As at 2.63 Å.", "At a charge of −2 it or the atoms near it can rearrange, but the best such structure that was found misses being stable by 0.53 eV where it comes nearest: it has 3 As at 2.55 to 2.67 Å, where In had 4 As at 2.63 Å (of which 1 As is now 3.20 Å away), and lies 0.9 Å off the site.", "At a charge of +1 the defect can capture an electron from the conduction-band bottom, which frees 0.92 eV. The atoms then move, by 1.9 amu^½ Å in mass-weighted distance, and give 0.18 eV to phonons, so the emission peaks at 0.73 eV. Of that relaxation, 0.04 eV is the correction for the cell's size, mostly for the ions' polarisation beyond it. The motion and its forces are only those within the cell. By the forces that set off that motion, the phonons' mean energy is 29 meV, and so the Huang–Rhys factor is 6.4. That makes the band 0.17 eV wide at half its height in the cold, and 0.24 eV at 300 K. The two states' parabolas cross 0.73 eV up, which is the classical barrier to capture without light. Any error in HSE06's gap passes into these energies. Stiff modes rule the phonons' mean energy, so the Huang–Rhys factor is a lower bound. In our tests in GaN, this method's emission peaks were 0.15 to 0.9 eV too low.", "That near the valence-band top, and at so high a charge, (+2/+1) may not lie in the gap at all, given the error of the correction for the cell's size.", "With the Fermi level at the valence-band top, the formation energy is 7.73 eV at a charge of −3 and 9.98 eV at −4. By these runs those charges are never stable, and in a larger cell the defect may not keep them.", "The remaining notes are on the crystal's structure and ground state.", "An estimate puts this formula's other structure higher. It rests on a stored DFT result in our DFT code's r²SCAN, shifted by a fit to the scale of our DFT code's r²SCAN+rVV10. Only the shift depends on a structure that a learned potential relaxed."]}, "run_times": {"this_property": ["Our DFT code, r²SCAN single point, 2 runs (8 atoms): 7 s (75 k-points) and 9 s (200 k-points) on 4 vCPUs (AMD EPYC).", "Our DFT code, r²SCAN single point with band energies, 3 runs (8 atoms): from 5 s (5×5×5 k-mesh, bands at 4 k-points) to 12 s (75 k-points, bands at 49 k-points) on 4 vCPUs (AMD EPYC), summing to 26 s.", "Our DFT code, HSE06 single point with band energies (8 atoms, 75 k-points, bands at 3 k-points): 39 s on 16 vCPUs (AMD EPYC).", "Our DFT code, r²SCAN DFPT Γ-point phonons, permittivity and Born charges with their ground state (8 atoms, 147 k-points, 8×8×8 k-mesh for the density and further k-points of its own for the field's response): 49 s on 16 vCPUs (AMD EPYC).", "pydefect, finite-size charge corrections, 28 runs: 1 to 3 s each on 4 vCPUs, summing to 57 s.", "Its runs, timed or not, include those on the perfect crystal, and any on an element, but not those behind its hull of competing phases."]}}